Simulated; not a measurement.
{"formula": "MoMn4Ru", "space_group": "F-43m", "property": "plasma frequency and Fermi velocity", "method": {"name": "r²SCAN", "program": "The DFT code and BoltzTraP2 26.3.1", "known_error": "In our tests on 28 metals, its plasma frequencies missed the measured ones by 13% in the median and were mostly too high, most of all in the magnets Fe and FeSn, at 1.7 and 2.6 times the measured."}, "notes": ["BoltzTraP2 interpolated the bands from 219 irreducible k-points. The sums over the Fermi surface are at 300 K, without spin–orbit coupling, averaged over magnetic domains. The plasma frequency is Drude's, unscreened. All electrons are taken to have one mean free path λ, which isn't calculated. Correlations that make electrons heavier are left out.", "These are the figures of the magnetic order that is given, and can change much with that order.", "The remaining notes are on the crystal's structure and ground state.", "r²SCAN can give a metal moments that are too large, or that the real one lacks, and can choose the wrong order."], "caution": "The crystal's structure or ground state is in some doubt; see the notes after the results.", "structure": {"cell": {"a": 6.825}, "sites": [["Mo", "4a", 0, 0, 0], ["Mn", "16e", 0.6245, 0.6245, 0.6245], ["Ru", "4c", 0.25, 0.25, 0.25]], "relaxed_in": "r²SCAN", "starting_structure": "a calculated one from the Alexandria database"}, "values": {"plasma_frequency_eV": 1.83, "rms_fermi_velocity_1e5_m_per_s": 1.29, "resistivity_times_mean_free_path_1e-16_ohm_m2": 20.5}, "ground_state": {"method": "r²SCAN", "program": "dft", "energy_above_hull_meV_per_atom": 235, "magnetic_order": "antiferromagnetic"}, "notes_on_the_results": {"notes": ["On their own k-mesh, these sums have 1.03 states per eV and atom at the Fermi level.", "The remaining notes are on the crystal's structure and ground state.", "In its magnetic order, a distortion strains the crystal by up to 0.8% and shifts atoms by up to 0.07 Å, which is averaged out in the structure that is given."]}, "run_times": {"this_property": ["r²SCAN single point with band energies, 3 runs (12 atoms, 500 k-points, spin-polarised): from 35 s (bands at 93 k-points) to 59 s (bands at 320 k-points) on 16 vCPUs (AMD EPYC), summing to 2.3 min.", "BoltzTraP2, band interpolation and Boltzmann transport, 2 runs (12 atoms, 16 bands): 7 s (93 irreducible k-points) and 7 s (219 irreducible k-points) on 4 vCPUs (AMD EPYC).", "Together these used 38 vCPU-minutes."]}}